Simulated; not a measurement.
{"formula": "Na2Cu2Si4O11·2H2O", "space_group": "P-1", "property": "orbital make-up of the electronic states", "method": {"name": "r²SCAN+U (U = 3 eV on Cu), with Löwdin's projections of the states", "program": "our DFT code", "known_error": "In our tests on eleven compounds of Cr to Ni, VASP's U, which acts on other orbitals than our DFT code's, gave the d states 1 to 9 points more of the valence edge, in one made the lowest empty state another band's, and moved the d states' centre up by up to 0.4 eV and the anion's p down by up to 0.6 in the five where those were compared, while another choice of orbitals often changes a share by 10 to 60% of itself."}, "notes": ["Our DFT code projects the states on free atoms' orbitals, made orthogonal by Löwdin's method, and our own script averages over energy, so counts and shares are approximate.", "A shell's centre is the mean energy of the middle 80% of its filled states, over all its element's atoms, and its marks are the means around their 10% and 90% points. Its count includes its share of the bonds, so a formally empty shell has one too.", "What a shell has below the lowest energy that is counted, as in the 2s bands of N, O and F, is left out, so its count can be short.", "Energies are from the valence-band top, and states are counted down to −12 eV. A shell may have gaps between its marks, so its centre is a mean and needn't be a level. Weight in a distant band can pull a mark far out, and the centre too.", "The U lowers the filled states of the shell that it acts on and raises the empty ones, so these figures depend on its size.", "The shares of the highest filled and the lowest empty state are means over any states that are degenerate with them. Those within 0.3 eV can differ, since a flatter band nearby can outweigh that state.", "The rest of the states lies in shells that aren't named, such as most elements' outer s, or in no orbital, as between the atoms. Most metals' empty p shells aren't projected on, so their neighbours' counts and shares take in part of that weight.", "The remaining notes are on the crystal's structure and ground state.", "In our tests on ten oxides and oxychlorides of divalent Cu, the gap in r²SCAN with a U missed measured ones by 0.4 eV on average, and was from 1.0 too narrow to 0.4 too wide.", "r²SCAN+U can choose the wrong magnetic order, or give one to a crystal that really has none."], "caution": "The crystal's structure or ground state is in some doubt; see the notes after the results.", "structure": {"cell": {"a": 5.219, "b": 6.398, "c": 8.512, "alpha": 100.83, "beta": 94.42, "gamma": 102.6}, "sites": [["Na", "2i", 0.1423, 0.6386, 0.2993], ["Cu", "2i", 0.2945, 0.1118, 0.5677], ["H", "2i", 0.347, 0.7583, 0.0065], ["H", "2i", 0.4107, 0.2863, 0.9049], ["Si", "2i", 0.0367, 0.1216, 0.188], ["Si", "2i", 0.3832, 0.6608, 0.6692], ["O", "1a", 0, 0, 0], ["O", "2i", 0.0019, 0.0415, 0.6911], ["O", "2i", 0.1804, 0.726, 0.8025], ["O", "2i", 0.2635, 0.4099, 0.5891], ["O", "2i", 0.3262, 0.2952, 0.2247], ["O", "2i", 0.3913, 0.8264, 0.5455], ["O", "2i", 0.4211, 0.7469, 0.1124]], "relaxed_in": "r²SCAN+U (U = 3 eV on Cu)", "starting_structure": "a measured one from the Crystallography Open Database"}, "values": {"filled_shells": {"Cu 3d": {"electrons_per_atom": 9.2, "centre_eV": -2.98, "lower_mark_eV": -5.2, "upper_mark_eV": -0.9}, "H 1s": {"electrons_per_atom": 0.3, "centre_eV": -7.3, "lower_mark_eV": -7.8, "upper_mark_eV": -4.5}, "Si 3p": {"electrons_per_atom": 0.9, "centre_eV": -4.99, "lower_mark_eV": -7.6, "upper_mark_eV": -1.9}, "O 2p": {"electrons_per_atom": 5.2, "centre_eV": -3.27, "lower_mark_eV": -7.0, "upper_mark_eV": -0.8}}, "shares_within_0.3_eV_of_the_valence_band_top_percent": {"O 2p": 74, "Cu 3d": 21, "Si 3p": 1, "the rest": 4}, "shares_within_0.3_eV_of_the_conduction_band_bottom_percent": {"Cu 3d": 70, "O 2p": 23, "Si 3p": 2, "the rest": 6}, "shares_of_the_highest_filled_state_percent": {"O 2p": 75, "Cu 3d": 20, "Si 3p": 1, "the rest": 4}, "shares_of_the_lowest_empty_state_percent": {"Cu 3d": 71, "O 2p": 21, "Si 3p": 2, "the rest": 7}}, "ground_state": {"method": "r²SCAN+U", "program": "our DFT code", "energy_above_hull_meV_per_atom": 9, "magnetic_order": "antiferromagnetic"}, "notes_on_the_results": {"notes": ["The remaining notes are on the crystal's structure and ground state.", "The electrons with a U may settle in several states, and this is the lowest that a search found in this cell."]}, "run_times": {"this_property": ["Our DFT code, r²SCAN+U single point with density of states (25 atoms, 60 k-points, 693-point k-mesh for the density of states, spin-polarised): 4.0 min on 16 vCPUs (AMD EPYC)."]}}